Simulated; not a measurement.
{"step": "CH2CHCHCH2O* + O* → CH2CHCHCHO* + OH*", "face": "Rh(211)", "about": "Part of a network of reactions for the thermal atomic layer deposition of Rh on itself. The slab was cut from the crystal at rev-vdW-DF2's lattice (a = 3.811 Å), and is 8.4 Å thick, with its lowest 50% of atoms held. It has (111) terraces three atoms wide, between (100) steps. In rev-vdW-DF2's tests of this slab with Cl, CO and an adatom, a finer k-mesh than the energies' moved an energy of adsorption by up to 0.02 eV (1.3%), a wider cell (where the site was the same) by 0.006 eV (0.4%), and more held layers by 0.03 eV (1.7%), where the percentages are of those energies' mean size. The clean slab has no moment in rev-vdW-DF2, but r²SCAN+rVV10 has a magnetic state that is 2 meV an atom lower, which isn't used.", "method": "Plane-wave PAW DFT in our DFT code. rev-vdW-DF2 made the structures and vibrations, from starts that learned potentials proposed, and r²SCAN+rVV10, optB88-vdW and RPBE are single points on those structures. optB88-vdW is close kin to rev-vdW-DF2, so their agreement shows little, and RPBE has no dispersion, so it binds large fragments too weakly. A star marks what is adsorbed. Each fragment is alone in its cell on a clean face, where a film that grows is crowded and rough. Energies are electronic, with no zero-point energy unless they say so. The slab is Rh72, with its lowest 36 atoms held, in a cell of 1.07 nm² by 25 Å, with a dipole correction. Its k-mesh is 2×2 shifted for structures and 3×3 for energies, which are extrapolated from a Gaussian smearing of 0.2 eV. Each energy had a search for lower electronic states. rev-vdW-DF2's also tested for a magnet, and the other methods have spin only where it found one. Wavenumbers are with the slab held still, so by the reduced mass the stretch of a bond to one of its atoms is too low, by up to about half where that atom is much the lighter. Reactants and products are each at their lowest found, and apart, from runs that aren't among those timed here. Atoms count as bonded within 1.22 times the sum of their covalent radii plus 0.1 Å, and hollows of different stacking aren't told apart.", "search": "The learned potential PET-MAD began 18 scans and 40 guesses with the bonds half made, and refined the lowest, which it also tried at 24 other places. Another learned potential climbed from 32 copies of the lowest tops. DFT tried 2 of the lowest paths, and a lower one may exist. Moves between sites and conformers are taken to be faster than the step. One calculator jumped between all these structures, which is the likely cause of any warning on its trajectory's energy.", "known_errors": ["Against 15 barriers of small molecules on Ru, Rh, Ir and NiAl, derived from measurements (three are those of functionals that match molecular beams, one of them RPBE), the mean absolute error was 0.41 eV (46% of the mean size) in rev-vdW-DF2, 0.50 (55%) in r²SCAN+rVV10, 0.35 (39%) in optB88-vdW and 0.16 (18%) in RPBE. On average rev-vdW-DF2 put the 7 from the gas 0.56 eV (77%) too low, the 5 splittings on the surface 0.29 eV (31%) too low and the 3 recombinations 0.28 eV (22%) too high. In rev-vdW-DF2, 29 differences between them of over 0.2 eV (0.87 on average) were 58% off, and 86% had the right sign. So rev-vdW-DF2 missed our pass mark (0.2 eV and 25%, with differences under 50% off and 85% right in sign). RPBE met it. Trends between faces are barely tested. No measured case had a halogen, a precursor or a large ligand, or was on Mo or a silicide.", "A random 162 steps were searched again on PET-MAD alone, about three times as hard and from another seed. In rev-vdW-DF2 its top was over 0.1 eV lower (about 14% of a typical barrier) in 24, and that much higher in 11. Only 10 of the lower ones were converged saddles that lead to the products, and those were at most 0.5 eV lower.", "As a test of the program alone, VASP made r²SCAN+rVV10 single points on the same structures for 1099 steps of smaller fragments without spin. Its barriers differed from our DFT code's by a mean 0.004 eV (0.6% of their mean size), and by at most 0.03."], "outcome": "The top is a saddle that was converged on DFT's forces, with a negative curvature along its mode. DFT relaxations from its two sides gave the structures before and after it. Those could stop at 0.05 eV/Å, so either may be a shelf and no true minimum.", "top_above_the_reactants_eV": {"rev-vdW-DF2": 1.27, "r²SCAN+rVV10": 1.35, "optB88-vdW": 1.31, "RPBE": 1.47, "range": "0.20 eV, 15% of their mean size (0.08 eV without RPBE)"}, "reaction_energy_eV": {"rev-vdW-DF2": -0.89, "r²SCAN+rVV10": -0.98, "optB88-vdW": -0.86, "RPBE": -0.96, "range": "0.12 eV, 13% of their mean size (0.12 eV without RPBE)", "signs": "agree"}, "rates": {"about": "By transition-state theory, at kT/h over the highest in free energy of the top and the two sides, with no tunnelling, diffusion or count of equivalent paths. Where two fragments meet, a constant is per site, and is to be multiplied by both coverages. The adsorbate's atoms vibrate harmonically on a rigid slab, with imaginary modes and those under 50 cm⁻¹ raised to that, which understates the entropy of what is loosely bound.", "°C": [200, 300, 400], "forward": {"rev-vdW-DF2_zero_point_change_to_the_top_eV": -0.19, "rev-vdW-DF2_prefactor_over_the_top_at_300_°C_per_s": "3.9e+12", "log10_rate_constant_per_s": {"rev-vdW-DF2": [1.0, 3.1, 4.6], "r²SCAN+rVV10": [0.1, 2.4, 3.9], "optB88-vdW": [0.6, 2.7, 4.2], "RPBE": [-1.1, 1.3, 3.1], "range": [2.1, 1.8, 1.5], "range_without_RPBE": [0.9, 0.7, 0.7]}}, "backward": {"rev-vdW-DF2_zero_point_change_to_the_top_eV": -0.17, "rev-vdW-DF2_prefactor_over_the_top_at_300_°C_per_s": "1.2e+12", "log10_rate_constant_per_s": {"rev-vdW-DF2": [-9.2, -5.4, -2.8], "r²SCAN+rVV10": [-11.0, -7.0, -4.1], "optB88-vdW": [-9.3, -5.5, -2.9], "RPBE": [-12.0, -7.8, -4.8], "range": [2.8, 2.4, 2.0], "range_without_RPBE": [1.8, 1.6, 1.3]}}}, "in_rev-vdW-DF2": {"apart": {"CH2CHCHCH2O*": "C to 1 Rh (×3); O to 2 Rh", "O*": "O to 2 Rh", "CH2CHCHCHO*": "C to 1 Rh (×4); O to 1 Rh", "OH*": "O to 2 Rh"}, "along_the_path": {"before": {"eV_against_the_top_on_the_structures_mesh": -0.78, "parting_C8–H9_Å": 1.11, "forming_H9–O12_Å": 2.37, "bonded": "C to 1 Rh (×3); O to 1 Rh; O to 3 Rh"}, "top": {"eV_against_the_top_on_the_structures_mesh": 0.0, "parting_C8–H9_Å": 1.38, "forming_H9–O12_Å": 1.22, "bonded": "C to 1 Rh (×3); O to 1 Rh; O to 3 Rh"}, "after": {"eV_against_the_top_on_the_structures_mesh": -0.94, "parting_C8–H9_Å": 2.56, "forming_H9–O12_Å": 0.98, "bonded": "C to 1 Rh (×4); O to 1 Rh; O to 2 Rh"}}, "at_the_top": {"bonds_to_the_slab_Å": {"C1–Rh(s)": [2.1], "C4–Rh(s)": [2.17], "C6–Rh(s)": [2.17], "O11–Rh(s)": [1.99], "O12–Rh(s)": [2.05, 2.07, 2.24]}, "own_bonds_Å": {"C1–C4": 1.46, "C4–C6": 1.43, "C6–C8": 1.49, "C8–H9": 1.38, "C8–O11": 1.34, "H9–O12": 1.22}, "bader_charge_e": -0.99, "bader_charges_e": {"C1": -0.12, "C4": -0.08, "C6": -0.09, "C8": 0.51, "O11": -0.97, "O12": -0.85}, "work_function_eV": {"clean": 5.15, "with_it": 4.74}, "d_band_centre_of_the_bonded_atoms_when_clean_eV": -1.73, "largest_move_of_a_slab_atom_Å": 0.12, "wavenumbers_cm-1": "1411i 68 113 138 213 282 309 314 342 377 392 405 462 569 623 673 815 863 883 922 957 1006 1107 1145 1173 1187 1198 1262 1295 1388 1411 2872 2953 2981 3026 3043", "structure_Å": "C1 0.00 0.00 2.04; H2 0.38 1.03 2.11; H3 -0.90 -0.17 2.65; C4 1.01 -1.05 2.10; H5 0.76 -1.99 2.60; C6 2.38 -0.77 1.76; H7 2.61 0.29 1.60; C8 3.55 -1.59 2.16; H9 4.55 -1.12 1.33; H10 4.05 -1.30 3.11; O11 3.53 -2.91 1.96; O12 5.34 -0.83 0.45; Rh(s) -0.75 -0.09 0.07; Rh(s) 1.40 -1.66 0.05; Rh(s) 3.38 -3.50 0.07; Rh(s) 4.85 -1.72 -1.35; Rh(s) 5.19 0.88 -0.68; Rh(s) 7.29 -0.86 -0.66"}}, "run_times": ["a search for a fragment's poses with the learned potential PET-MAD (83 atoms): 816 s on 16 vCPUs (AMD EPYC).", "a search for a step's saddles with the learned potential PET-MAD (84 atoms): 1,961 s on 16 vCPUs (Intel Xeon).", "rev-vdW-DF2 search for a saddle and its ends in our DFT code, with the learned potential PET-MAD choosing the steps (84 atoms): 598 s on 16 vCPUs (AMD EPYC).", "rev-vdW-DF2 relaxation of a slab in our DFT code (72 atoms): 34 s on 16 vCPUs (AMD EPYC).", "rev-vdW-DF2 single point on a slab in our DFT code, with a search for lower electronic states, 3 runs (72 to 84 atoms): 25 to 764 s each on 16 vCPUs (AMD EPYC, Intel Xeon).", "r²SCAN+rVV10 single point on a slab in our DFT code, with a search for lower electronic states, 2 runs (72 to 84 atoms): 122 to 684 s each on 16 vCPUs (AMD EPYC, Intel Xeon).", "optB88-vdW single point on a slab in our DFT code, with a search for lower electronic states, 2 runs (72 to 84 atoms): 38 to 67 s each on 16 vCPUs (AMD EPYC).", "RPBE single point on a slab in our DFT code, with a search for lower electronic states, 2 runs (72 to 84 atoms): 29 to 44 s each on 16 vCPUs (AMD EPYC).", "searches for saddles and their ends with a learned potential, and not DFT (84 atoms): 27 s on one shared H100.", "rev-vdW-DF2 force constants of an adsorbate by finite differences in our DFT code, 2 runs (84 atoms): 599 to 681 s each on 16 vCPUs (AMD EPYC)."]}